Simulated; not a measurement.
{"formula": "C16H18N2O", "space_group": "P-1", "property": "refractive index and optical absorption", "method": {"name": "r²SCAN+rVV10 by independent particles, moved to HSE06's gap, without excitons, local fields, phonons or spin–orbit coupling", "program": "dft", "known_error": "In our tests on three crystals of molecules or rare-gas atoms the refractive index was 6 to 9% too high, partly because their relaxed cells are denser than the measured ones."}, "notes": ["Local fields, which are strong in a molecule or a molecular ion, would lower the index most along its bonds, and can halve the birefringence, though they hardly changed a carbonate's.", "The onsets rest on HSE06's gap, which is too narrow in such crystals, and leave out excitons, which lower a real edge and so take back much of that error, or reverse it. In our two tests, that gap lay 0.3 and 0.4 eV above the measured edge of absorption.", "Coordinates of k are in the reciprocal axes of the conventional cell.", "The remaining notes are on the crystal's structure and ground state.", "In a crystal of molecules, the gap in r²SCAN+rVV10 was typically 35 to 45% narrower than by G₀W₀ in our tests."], "values": {"refractive_index_at_long_wavelengths": 1.73, "electronic_permittivity": 2.98, "refractive_index_at_589_nm": 1.77, "refractive_index_at_589_nm_by_polarisation": {"at 41° from c": 1.61, "at 57° from b": 1.8, "at 35° from b": 1.88}, "birefringence_at_long_wavelengths": 0.235, "birefringence_at_589_nm": 0.268, "abbe_number": 23, "onset_of_direct_absorption_at_1_per_μm_eV": 3.76, "onset_above_band_gap_eV": 0.0, "onset_of_direct_absorption_at_10_per_μm_eV": 4.52, "direct_absorption_at_589_nm_per_μm": 0, "efficiency_of_an_ideal_solar_cell_0.5_μm_thick_by_direct_absorption_percent": 0.3}, "structure": {"cell": {"a": 6.879, "b": 8.708, "c": 11.957, "alpha": 71.86, "beta": 80.18, "gamma": 79.15}, "sites": [["C", "2i", 0.0251, 0.2294, 0.432], ["C", "2i", 0.0353, 0.8973, 0.1624], ["C", "2i", 0.0274, 0.3745, 0.8163], ["C", "2i", 0.0881, 0.2049, 0.8507], ["C", "2i", 0.1614, 0.5644, 0.2196], ["C", "2i", 0.1784, 0.6751, 0.6033], ["C", "2i", 0.1957, 0.63, 0.7351], ["C", "2i", 0.2203, 0.8353, 0.2017], ["C", "2i", 0.2174, 0.3171, 0.0219], ["C", "2i", 0.2257, 0.5224, 0.5595], ["C", "2i", 0.2261, 0.4711, 0.9242], ["C", "2i", 0.2852, 0.6681, 0.2276], ["C", "2i", 0.2751, 0.1217, 0.9037], ["C", "2i", 0.291, 0.707, 0.7905], ["C", "2i", 0.3091, 0.6085, 0.9085], ["C", "2i", 0.3356, 0.7873, 0.5374], ["H", "2i", 0.015, 0.1803, 0.5285], ["H", "2i", 0.0181, 0.9728, 0.8607], ["H", "2i", 0.0685, 0.1271, 0.394], ["H", "2i", 0.0635, 0.2948, 0.0549], ["H", "2i", 0.1429, 0.306, 0.4044], ["H", "2i", 0.1123, 0.442, 0.5946], ["H", "2i", 0.2117, 0.4346, 0.2397], ["H", "2i", 0.2338, 0.5597, 0.463], ["H", "2i", 0.2864, 0.3243, 0.0952], ["H", "2i", 0.3166, 0.9167, 0.2081], ["H", "2i", 0.3044, 0.9028, 0.5595], ["H", "2i", 0.3336, 0.8151, 0.4419], ["H", "2i", 0.3474, 0.8217, 0.7504], ["H", "2i", 0.375, 0.6348, 0.9749], ["H", "2i", 0.3693, 0.4524, 0.584], ["H", "2i", 0.4334, 0.6173, 0.2529], ["H", "2i", 0.4518, 0.1155, 0.026], ["H", "2i", 0.4851, 0.7288, 0.5585], ["O", "2i", 0.3686, -0.0025, 0.8785], ["N", "2i", 0.1531, 0.4842, 0.8198], ["N", "2i", 0.3305, 0.1794, 0.983]], "relaxed_in": "r²SCAN+rVV10", "starting_structure": "a measured one from the Crystallography Open Database"}, "ground_state": {"method": "r²SCAN+rVV10", "program": "dft", "energy_above_hull_meV_per_atom": 150, "magnetic_order": "none"}, "notes_on_the_results": {"notes": ["Every transition is moved up by 0.79 eV, which makes the least direct gap 3.75 eV, as in HSE06. That is also its band gap.", "The transition across r²SCAN+rVV10's least direct gap, at the zone-boundary point k = (0, 0.5, 0.5), is weak: its Kane energy 2|p|²/m is 0.14 eV, as a mean over polarisations. The first transition at that point whose mean Kane energy is 1 eV or more lies 1.41 eV higher.", "Some polarisation reaches 1 per μm at 3.75 eV, and at 3.96 eV all of them do, a spread of 0.20 eV. The first polarisation lies nearly perpendicular to the ac plane and the last at 47° from a, 77° apart. In between, the strongest absorption falls back to 1.1 per μm, at 3.92 eV.", "Up to 11 eV, the mean ε₂, smoothed by 0.1 eV, has peaks of 0.29 at 4.0 eV, 1.5 at 4.7 eV, 3.9 at 5.2 eV and 3.0 at 5.8 eV.", "The remaining notes are on the crystal's structure and ground state.", "Its volume ends 7% smaller than in the measured structure from which it began. The calculation leaves out thermal and zero-point expansion."]}, "run_times": {"this_property": ["HSE06 single point with band energies (74 atoms, 18 k-points, bands at 6 k-points): 61 s on 32 vCPUs (Intel Xeon).", "r²SCAN+rVV10 single point with independent-particle optics (74 atoms, 24 k-points, 266 bands, k·p interpolation between the k-points): 32 s on 16 vCPUs (AMD EPYC).", "r²SCAN+rVV10 single point with independent-particle optics (74 atoms, 24 k-points, 1 k-point for the optics, 101 empty bands): 44 s on 16 vCPUs (Intel Xeon).", "Together these used 53 vCPU-minutes."]}}